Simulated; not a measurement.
{"formula": "Y8GaTe4Se3", "space_group": "R-3m", "property": "electric field gradients and quadrupole couplings", "method": {"name": "r²SCAN+rVV10", "program": "dft", "known_error": "In our tests on 74 crystals, 83 quadrupole couplings of various elements lay typically 10% from the measured ones, and within 25% four times in five, though small ones can be far off."}, "notes": ["The gradients are for atoms at rest. Vzz is the tensor's principal value of largest size. A coupling is the size of eQVzz/h, for the isotope's tabulated quadrupole moment Q (Stone, IAEA, INDC(NDS)-0833, 2021). A site's number counts its element's sites in the structure's order.", "Spin–orbit coupling is left out, which can move the gradients at and beside Te. In our tests it moved some heavy elements' by next to nothing, and Bi's in Bi₂Se₃ by over half."], "caution": "Some of these results are doubtful; see the notes after them.", "structure": {"cell": {"a": 8.365, "c": 21.095}, "sites": [["Y", "6c", 0, 0, 0.2609], ["Y", "18h", 0.1626, 0.8374, 0.0731], ["Ga", "3a", 0, 0, 0], ["Te", "3b", 0, 0, 0.5], ["Te", "9d", 0.5, 0, 0.5], ["Se", "9e", 0.5, 0, 0]], "relaxed_in": "r²SCAN+rVV10", "starting_structure": "a calculated one from the Alexandria database"}, "values": {"sites": {"Y1": {"Vzz_1e21_V_per_m2": 0.06, "asymmetry": 0.0}, "Y2": {"Vzz_1e21_V_per_m2": -4.19, "asymmetry": 0.08}, "Ga": {"Vzz_1e21_V_per_m2": -0.08, "asymmetry": 0.0, "Vzz_axis": "along c", "isotope": "69Ga", "quadrupole_coupling_size_MHz": 0.332, "highest_NQR_line_MHz": 0.166}, "Te1": {"Vzz_1e21_V_per_m2": 5.46, "asymmetry": 0.0}, "Te2": {"Vzz_1e21_V_per_m2": 5.22, "asymmetry": 0.07}, "Se": {"Vzz_1e21_V_per_m2": 1.63, "asymmetry": 0.74}}}, "ground_state": {"method": "r²SCAN+rVV10", "program": "dft", "energy_above_hull_meV_per_atom": 13, "magnetic_order": "none"}, "notes_on_the_results": {"notes": ["At Ga, a coarser mesh of k-points changes the gradient by 39%.", "By Löwdin's projections, Ga's p orbital along the axis of Vzz holds 0.96 electrons, and the two across it 0.96 each on average. These counts move charge from anions to cations, so they compare only between sites with like neighbours, and to about 0.03 electron. In our tests an imbalance of under 0.2 electron followed the gradient poorly.", "At Y1, Y2, Te1, Te2 and Se, a coarser mesh of k-points may change the gradient by up to a quarter, or by 0.04 × 10²¹ V/m² where it is small."]}, "run_times": {"this_property": ["r²SCAN+rVV10 single point with electric field gradients, 2 runs (16 atoms): 18 s (6×6×6 k-mesh) and 21 s (448 k-points) on 16 vCPUs (AMD EPYC).", "r²SCAN+rVV10 single point (16 atoms, 8×8×8 k-mesh): 32 s on 16 vCPUs (AMD EPYC).", "Together these used 19 vCPU-minutes."]}}